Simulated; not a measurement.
{"formula": "CaC2", "space_group": "I4/mmm", "property": "relaxed structure and ground state", "method": {"name": "BEEF-vdW", "program": "VASP 6.6.1", "in_general": "The crystal is relaxed with density functional theory in VASP, a plane-wave PAW code, using BEEF-vdW, a nonlocal van der Waals functional that was trained on molecules, solids and surfaces, with spin. DFT starts from a learned potential's guess (PET-MAD or PET-OMat) where that lies near the starting structure, and from the starting structure too where the guess goes far. A few collinear magnetic orders are tried wherever a moment survives, and the relaxation keeps the starting symmetry unless such an order lowers it. All this is at 0 K, for perfectly ordered crystals, without zero-point energy, spin–orbit coupling or a Hubbard U. VASP gives the energies, forces and stresses, and our own optimiser moves the atoms and the cell, with the stress corrected for the finite cutoff."}, "structure": {"cell": {"a": 3.921, "c": 6.412}, "sites": [["Ca", "2a", 0, 0, 0], ["C", "4e", 0, 0, 0.4019]], "relaxed_in": "BEEF-vdW", "starting_structure": "a calculated one from the Materials Project", "before_relaxation": {"space_group": "I4/mmm", "cell": {"a": 3.869, "c": 6.404}, "sites": [["Ca", "2a", 0, 0, 0], ["C", "4e", 0, 0, 0.4021]]}}, "values": {"volume_Å3_per_atom": 16.43, "density_g_per_cm3": 2.16, "formation_energy_eV_per_atom": -0.128, "band_gap_eV": 1.65, "least_direct_gap_eV": 2.61, "magnetic_order": "none"}, "notes_on_the_results": {"notes": ["Relaxed CaC₂: space group I4/mmm, 3 atoms in the primitive cell, 16.43 Å³ per atom, 2.16 g/cm³", "Neighbours: Ca has 10 C (2 at 2.58 and 8 at 2.84 Å). C has 1 C at 1.26 Å and 5 Ca (1 at 2.58 and 4 at 2.84 Å). The shortest Ca–Ca distance is 3.92 Å.", "Formation energy: −0.128 eV per atom, from fcc Ca (space group Fm-3m) and graphite (space group P6_3/mmc).", "Magnetism: no moments survive from a start with parallel spins.", "Band gap (BEEF-vdW): 1.65 eV, indirect, from a point near k = (0, 0, 0.92) to the zone-boundary point k = (0.5, 0.5, 0). The least direct gap is 2.61 eV, at the zone-boundary point k = (0.5, 0.5, 0). Here k is in the reciprocal axes of the conventional cell."]}, "run_times": {"this_calculation": ["VASP, BEEF-vdW single point, 2 runs (3 atoms): 13 s (432 k-points) and 72 s (5×5×5 k-mesh, spin-polarised, light settings) on 16 vCPUs.", "The learned potential PET-OMat, finite-difference Hessian to precondition DFT's relaxation (3 atoms): 12 s on 4 vCPUs (AMD EPYC).", "VASP, BEEF-vdW relaxation (3 atoms, 5×5×5 k-mesh, 4 steps): 36 s on 16 vCPUs (Intel Xeon).", "VASP, BEEF-vdW single point with band energies (3 atoms, 200 k-points, bands at 119 k-points): 31 s on 16 vCPUs (AMD EPYC).", "Together these used 41 vCPU-minutes."]}}